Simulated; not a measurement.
{"formula": "Pd2AgSb", "space_group": "Fm-3m", "property": "optical response and colour of a metal", "method": {"name": "r²SCAN", "program": "dft", "known_error": "In our tests on 21 metals, its reflectance near 633 nm missed the measured one by 4 percentage points in the median, but by 19 to 28 in copper, TiN and AuAl₂, and in an earlier test by 38 in VN."}, "notes": ["The spectrum is that of independent particles, without local fields or spin–orbit coupling. The free electrons' damping isn't calculated, but taken as 0.1 eV. The transitions between bands are smeared by 0.1 eV, and their lifetimes, which would smooth peaks and dips, are left out.", "A reflectance is a flat surface's at normal incidence, and the colour is that of its mirror reflection in daylight. They and ε are means over polarisations. The film is free-standing and has that mean ε, and the sunlight is AM1.5G. The sphere is far smaller than the wavelength, and a value for a range is a mean over photon energy. The dip is the lowest clear local minimum from 390 to 750 nm, and its place is only rough.", "r²SCAN puts the filled d bands of Ag too high, so any transitions from them begin too low, in a true metal by some tenths of an eV.", "The lowest plasmon is taken as the first energy at which ε₁ rises through zero with an ε₂ under 2, or under 5 if that zero is sharp. The strongest peak of energy loss can lie far higher. Over 8 eV ε₁ often grazes zero, so the plasmon can be many eV wide, and another zero could have counted. Its energy hasn't been tested against measurement."], "values": {"unscreened_plasma_energy_of_free_electrons_eV": 6.34, "lowest_plasmon_eV": 11.92, "interband_onset_eV": null, "reflectance_percent": {"450 nm": 44, "550 nm": 44, "633 nm": 33, "650 nm": 38}, "permittivity_at_633_nm": {"ε1": 0.65, "ε2": 6.6}, "dip_in_reflectance": {"wavelength_nm": 610, "reflectance_percent": 32}, "interband_ε2": {"0.5 eV": 68, "0.75 eV": 30, "1 eV": 17, "1.25 eV": 11, "1.5 eV": 7.5, "2 eV": 6.5, "3 eV": 12, "5 eV": 6.0}, "colour_CIELAB": {"L*": 70, "a*": -11, "b*": -4, "C*": 11}, "sunlight_absorbed_by_an_opaque_piece_percent": 37, "daylight_through_a_10_nm_film_percent": 36, "absorption_of_a_small_sphere_in_water_um2_per_um3": {"400 to 700 nm": 20, "700 to 1350 nm": 7.7}, "mean_interband_ε2_from_800_to_2500_nm": 23}, "structure": {"cell": {"a": 6.496}, "sites": [["Pd", "8c", 0.25, 0.25, 0.25], ["Ag", "4a", 0, 0, 0], ["Sb", "4b", 0.5, 0.5, 0.5]], "relaxed_in": "r²SCAN", "starting_structure": "a calculated one from the Alexandria database"}, "ground_state": {"method": "r²SCAN", "program": "dft", "energy_above_hull_meV_per_atom": 43, "magnetic_order": "none"}, "notes_on_the_results": {"notes": ["The mean ε₁ first rises through zero at 1.93 eV, but with an ε₂ of 6.5 that is too damped to count as a plasmon. The lowest zero that is sharp, or has little loss, is the plasmon at 11.92 eV.", "Up to 8 eV, the mean ε₂ of the transitions between bands has local peaks of 71 at 0.5 eV, 16 at 2.4 eV and 7.2 at 6.5 eV. It is already over 1 at 0.3 eV, the lowest energy that is looked at, so no onset is given. A clear window, in which it stays under 1 just above the plasmon, is looked for only where the plasmon lies under 5 eV.", "Between 0.5 and 5 eV, a small sphere of it in water absorbs with its most prominent peak at 1.82 eV, where its cross-section for each volume is 31 μm² per μm³ and ε is −3.2 + 6.2i. By 5 eV that cross-section has risen further, to 65. The sphere's plasmon needs ε₁ near −3.5 and a small ε₂."]}, "run_times": {"this_property": ["r²SCAN single point with independent-particle optics (4 atoms, 1,024 k-points, 67 bands, k·p interpolation between the k-points): 20 s on 4 vCPUs (AMD EPYC)."]}}